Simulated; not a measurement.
{"formula": "Na6CoCl8", "space_group": "R-3m", "property": "electric field gradients and quadrupole couplings", "method": {"name": "r²SCAN+U (U = 2.3 eV on Co)", "program": "dft", "known_error": "In our tests on 74 crystals, none a known magnet or with a U, 83 quadrupole couplings lay typically 10% from the measured ones, but small ones can be far off, and in four salts with nearly degenerate d orbitals Fe's Mössbauer splittings were mostly 1.6 to 3 times too large."}, "notes": ["The gradients are for atoms at rest. Vzz is the tensor's principal value of largest size. A coupling is the size of eQVzz/h, for the isotope's tabulated quadrupole moment Q (Stone, IAEA, INDC(NDS)-0833, 2021). A site's number counts its element's sites in the structure's order.", "The gradients are those of the magnetic state, whose order, uneven filling of the orbitals or slight distortion can give a site a gradient or an asymmetry that the structure's symmetry forbids. Where it makes a site's atoms differ, the largest is given. An NQR line leaves out the hyperfine field of that order, which would split it.", "The remaining notes are on the crystal's structure and ground state.", "In our tests on five chlorides and bromides, the gap in r²SCAN with a U was up to 1.5 eV too narrow.", "r²SCAN+U can choose the wrong magnetic order, or give one to a crystal that really has none.", "With a U, an order of the d orbitals can distort a crystal far more than it really does."], "caution": "The crystal's structure or ground state is in some doubt; see the notes after the results.", "structure": {"cell": {"a": 7.878, "c": 19.206}, "sites": [["Na", "9d", 0.5, 0, 0.5], ["Na", "9e", 0.5, 0, 0], ["Co", "3a", 0, 0, 0], ["Cl", "6c", 0, 0, 0.2499], ["Cl", "18h", 0.1497, 0.8503, 0.0745]], "relaxed_in": "r²SCAN+U (U = 2.3 eV on Co)", "starting_structure": "a calculated one, made by putting other elements into a structure from the Materials Project or the Crystallography Open Database and relaxing it with the learned potential PET-OMat"}, "values": {"sites": {"Na1": {"Vzz_1e21_V_per_m2": 0.32, "asymmetry": 0.49, "isotope": "23Na", "quadrupole_coupling_size_MHz": 0.807, "highest_NQR_line_MHz": 0.419}, "Na2": {"Vzz_1e21_V_per_m2": 0.32, "asymmetry": 0.67, "isotope": "23Na", "quadrupole_coupling_size_MHz": 0.813, "highest_NQR_line_MHz": 0.436}, "Co": {"Vzz_1e21_V_per_m2": 8.06, "asymmetry": 0.0, "isotope": "59Co", "quadrupole_coupling_size_MHz": 81.9, "highest_NQR_line_MHz": 17.5}, "Cl1": {"Vzz_1e21_V_per_m2": -0.048, "asymmetry": 0.0, "Vzz_axis": "along c", "isotope": "35Cl", "quadrupole_coupling_size_MHz": 0.095, "highest_NQR_line_MHz": 0.047}, "Cl2": {"Vzz_1e21_V_per_m2": 4.9, "asymmetry": 0.1, "Vzz_axis": "towards a neighbouring Co", "isotope": "35Cl", "quadrupole_coupling_size_MHz": 9.69, "highest_NQR_line_MHz": 4.85}}}, "ground_state": {"method": "r²SCAN+U", "program": "dft", "energy_above_hull_meV_per_atom": 2, "magnetic_order": "antiferromagnetic", "kind_of_order_is_decided_in_this_method": false}, "notes_on_the_results": {"notes": ["By Löwdin's projections, Cl1's p orbital along the axis of Vzz holds 1.93 electrons, and the two across it 1.93 each on average; Cl2's p orbital along the axis of Vzz holds 1.86 electrons, and the two across it 1.93 each on average. These counts move charge from anions to cations, so they compare only between sites with like neighbours, and to about 0.03 electron. In our tests an imbalance of under 0.2 electron followed the gradient poorly.", "The remaining notes are on the crystal's structure and ground state.", "The crystal's structure is within 0.1 Å of space group Fm-3m.", "The crystal's relaxation began in space group Fm-3m with 15 atoms in the primitive cell, and didn't keep that symmetry.", "The magnetic order is undecided, since the lowest states are too close to rank with confidence. The spins lie 7.9 Å or more apart and hardly couple, so they would be paramagnetic at all but the lowest temperatures.", "The electrons with a U may settle in several states, and this is the lowest that a search found in this cell."]}, "run_times": {"this_property": ["r²SCAN+U single point with electric field gradients (30 atoms, 64 k-points, spin-polarised): 46 s on 16 vCPUs (Intel Xeon).", "r²SCAN+U single point (30 atoms, 64 k-points, spin-polarised): 54 s on 16 vCPUs (Intel Xeon).", "Together these used 27 vCPU-minutes."]}}